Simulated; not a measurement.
{"title": "A matched pair for the selective deposition of HfO₂: HfCl₄, with BuSH as the inhibitor, on Pt(111) and on SiO₂", "precursor": "HfCl₄ [hafnium tetrachloride]", "inhibitor": "BuSH [butanethiol]", "co-reactant": "H₂O [water]", "series": ["Selective deposition: HfCl₄ [hafnium tetrachloride], after BuSH [butanethiol], on two surfaces. The first is each member in turn, and the second is amorphous SiO₂ with 4.1 OH per nm²", "Selective deposition: HfCl₄ [hafnium tetrachloride], after each inhibitor, on two surfaces. The first is bare Pt(111), and the second is amorphous SiO₂ with 4.1 OH per nm²"], "method": "Plane-wave PAW DFT, on periodic slabs. Learned potentials quenched any glass and proposed the poses and paths, and r²SCAN+rVV10 refined the lowest, so it gives the structures, bond lengths and charges. The other functionals' energies are single points on those structures, with hybrids only where the slab has a gap. A lower pose or path may exist, and only a few sorts of first reaction were searched. On a layer those were up to three sorts at what is left of the surface, and one attack on the inhibitor.", "known_errors": "Such calculations failed our test of whether they predict a measured selectivity. A kinetic rule, which we fixed beforehand, turned their energies into a call of growth on one surface, on the other, or with no selectivity. It was right for 22 of 50 published cases (44%), where always saying “no selectivity” is right for 25. Of the 25 selective cases it got 6 and had 3 backwards, and it called 9 of the other 25 selective. Where all the functionals agreed it was right for 19 of 38. On 24 further cases it got 11, as does that same guess. This tests the slabs, the energies and that rule together, and says nothing of any one energy's accuracy. The simpler comparisons of rates that are given here weren't tested themselves, and neither they nor the methods' agreement should be read as a forecast of whether or where a film grows. Each surface is one small, ideal patch, which is taken to stay as it is. A rate is that of the most reactive site that was found, however scarce, so a face with few such sites can seem as reactive as one with many. Steps, grain boundaries, dirt, later reactions, the precursor's decomposition in the gas and the growth of nuclei are left out, so a ratio of first steps' rates isn't a film's selectivity. This method's transition states missed our check against measurements: r²SCAN+rVV10 put 18 of 19, mostly of small molecules on silicon and metals, lower against the gas than experiments do, and was off by 0.38 eV on average (76% of their mean size, or 3.7 decades in a rate at 250 °C), and rev-vdW-DF2 by 0.30 eV (59%). A second check judged r²SCAN+rVV10's mean errors by pass marks that we fixed beforehand. Its measurements are mostly of small molecules, and its desorptions mostly of weakly bound ones, near 200 K. The 55 free-energy barriers to desorption from metals were 22% off, mostly too high, which passes, but is no better than guessing one value for all (rev-vdW-DF2 was 30% off, mostly too low, and misses). Without Au and Ag r²SCAN+rVV10's error is 32%, which would miss. The 31 on bare oxides and graphite were 18% off, which passes (rev-vdW-DF2 was 29% off, and misses). The 20 prefactors of desorption were 1.5 decades off, mostly too high, which only just passes, but is no better than guessing one value for all. The 16 free-energy barriers to a first reaction on metals were 26% off, mostly too low, which misses (rev-vdW-DF2 was 26% off, mostly too low, and misses). The 14 free-energy barriers to a layer's decomposition on metals were 51% off, mostly too high, which misses, and is no better than guessing one value for all (rev-vdW-DF2 was 50% off, and misses). The worst was four times too high, in a perfect layer that left its fragments no free site, and 3 more layers gave no value. The 10 chances that a precursor reacts at a collision were 4.2 decades off, too high in 8, which misses, and is no better than guessing one value for all (rev-vdW-DF2 was 4.0 decades off, too high in 8, and misses). About half of those references are our estimates from the dose that saturates a face, whereas the calculation is for its best site. The 12 chances that H₂ or CH₄ reacts at a collision with a metal were 1.6 decades off, too high in 12, which passes (rev-vdW-DF2 was 1.0 decades off, too high in 10, and passes). The 43 full layers' densities were 27% off, which misses. On metals the outcome was right for 42 of 43 molecules that react on heating, and 18 of 27 that leave whole, which misses. Another 5 of its slowest cases hadn't ended. No rate was checked for a precursor of Mo, Ru or Hf, on a native oxide, or for any precursor on a layer. The SiO₂ slab isn't in its lowest form. The values here count from the slab as it was prepared, unless they say otherwise.", "definitions": "Energies are electronic ones, in eV, with no zero-point term. A binding energy, a top and a reaction energy count from the surface and the molecule apart, and are negative where they lie lower. A reaction's top is its highest saddle, or what stands in for one, and its products may lie higher still. Its barrier is that top above the whole molecule's bound state, as it's given. No barrier was searched between that state and the gas or a path's start, so the desorption barrier is taken as the binding's size. A reaction's values are those of the site where its path was followed, and its product may lie lower at another. A table of the fastest reaction's rates takes each method's own fastest at each temperature. But on a layer each reaction's way in from the gas was followed too, and gives the top where it's the harder step. A layer's loss counts from the intact layer, with any co-reactant apart. It's that of one of the better-held molecules, so a weaker one may go sooner, and the last ones later. A method that has no value for it is given r²SCAN+rVV10's in the fates. Those and the uptakes are a freshly dosed layer's, before any co-reactant. A star marks what is bound to the surface, and ·H a molecule or ligand that has taken up a hydrogen.", "rates": {"about": "Rates are by transition-state theory, from each named method's energies on r²SCAN+rVV10's structures, with a value for each temperature. The spread is the range of the methods' logarithms. rev-vdW-DF2 and optB88-vdW are close kin, so their agreement shows little. Gases are ideal, with their translation, rigid rotation, symmetry number and spin. Calculated vibrations are r²SCAN+rVV10's harmonic ones, of the whole molecule and of the surface's light atoms that it engages. A small imaginary one counts as real, and any under 50 cm⁻¹ is raised to that. Vibrations from the clean face are r²SCAN+rVV10's harmonic ones for the same sort of state without the inhibitor, so they leave out any entropy that crowding takes. Estimated vibrations come from a rule of ours, which turns a gas's rigid motions into soft vibrations and is fitted to calculated ones, so their prefactors are only typical ones. On 919 calculated states, most of them outside that fit, it misses the free energy's thermal part by 12% on average (about 13-fold in a rate at 280 °C), and by far more with bulky ligands, so it's shifted to match a like calculated state where there is one. Every site is taken to cover 0.2 nm², to match the calculated one, to ignore its neighbours and to trap each molecule that strikes it while it's empty. Desorption follows from that by detailed balance. “At once” marks a constant over kT/h, about 10¹³ s⁻¹, where this theory fails and no spread is given. A reaction's rate is how fast an unreacted site is converted for good, if that were its only reaction. A product can fall back until its by-product leaves, or until a further step uses it up, which is assumed to take a second. Only the time that a site spends unreacted is counted, so a rate can exceed that step's. A layer's group that leaves as a molecule counts as lost only once it's in the gas. An H atom that splits off an arriving molecule on a metal is assumed not to return. The rate includes the wait for a molecule, so it can't exceed the collisions, and methods that all reach that limit may still differ on the barrier. Tunnelling, other conformers and a weakly bound molecule's free gliding are left out, so the spread isn't the whole error. These are single steps on an ideal face, and not rates of growth.", "celsius": [150, 250, 350], "pressures_Pa": {"precursor": 10, "inhibitor": 100, "co-reactant": 100}}, "surfaces": {"Pt(111)": {"is": "bare Pt(111)", "work_function_eV": {"r²SCAN+rVV10": 5.82}}, "SiO₂": {"is": "amorphous SiO₂ with 4.1 OH per nm²", "note": "This is one patch of 1.5 nm² of one glass, whose sites differ from each other and from other patches'. It has strained small rings, and hollows about 5 Å deep.", "slab's_band_edges_from_the_vacuum_eV": {"r²SCAN+rVV10": {"highest_filled": -8.15, "lowest_empty": -1.93}, "HSE06-D3(BJ)": {"highest_filled": -9.09, "lowest_empty": -1.75}}}}, "precursor_on_the_clean_surfaces": {"Pt(111)": {"cell": "1.07 nm², 64 atoms before the gas, 3×3 k-points and 570 eV", "doubts": ["Some of these results are doubtful; see the notes after them."], "whole_molecule": {"held_by": "4 bonds between its Hf and the face's Pt and 3 bonds between its Cl and the face's Pt", "shortest_distances_Å": {"its Hf to the face's Pt": 2.53, "its Cl to the face's Pt": 2.42}, "its_most_stretched_bond": "Hf–Cl, by 9%", "bader_charge_of_the_bound_molecule_e": 0.16, "binding_energy_eV": {"r²SCAN+rVV10": -2.01, "rev-vdW-DF2": -1.49, "optB88-vdW": -1.52, "spread": "0.52 eV (26%)"}, "vibrations": "calculated", "desorption": {"log10_prefactor_per_second_at_250_C": 17.1, "log10_rate_constant_per_second": {"r²SCAN+rVV10": [-5.6, -1.2, 1.7], "rev-vdW-DF2": [0.6, 3.7, 5.9], "optB88-vdW": [0.3, 3.5, 5.7], "spread": [6.2, 4.9, 4.2]}}}, "fastest_reaction_by_r²SCAN+rVV10_at_250_C": {"equation": "HfCl₄ → HfCl₃* + Cl*", "doubts": ["Some of these results are doubtful; see the notes after them."], "sort": "scission of its Hf–Cl bond", "lengths_at_its_top_Å": {"Hf–Cl, parting": 3.19}, "bader_charge_of_the_gas's_atoms_at_its_end_e": 0.2, "reaction_energy_eV": {"r²SCAN+rVV10": -1.99, "rev-vdW-DF2": -1.45, "optB88-vdW": -1.47, "spread": "0.54 eV (27%)"}, "vibrations": "calculated", "log10_prefactor_per_second_at_250_C": 13.0, "notes_on_the_results": {"doubts": ["By r²SCAN+rVV10 at 250 °C its product mostly falls back, so its rate rests on the assumed further step, and would be higher if that is quicker, as when its parts move apart on the metal or one of them desorbs."]}}, "notes_on_the_results": {"doubts": ["The program warned of the electronic state or energy of the bound molecule (unconfirmed nonmagnetic state)."]}}, "SiO₂": {"cell": "1.45 nm², 101 atoms before the gas, 1×1 k-points and 540 eV", "whole_molecule": {"held_by": "2 bonds between its Hf and the face's O and 2 hydrogen bonds between its Cl and the face's H", "shortest_distances_Å": {"its Hf to the face's O": 2.32, "its Cl to the face's H": 2.36}, "its_most_stretched_bond": "Hf–Cl, by 6%", "bader_charge_of_the_bound_molecule_e": -0.04, "binding_energy_eV": {"r²SCAN+rVV10": -1.32, "rev-vdW-DF2": -1.03, "optB88-vdW": -1.28, "HSE06-D3(BJ)": -1.36, "ωB97M-V": -1.44, "spread": "0.41 eV (31%)"}, "vibrations": "calculated", "desorption": {"log10_prefactor_per_second_at_250_C": 17.4, "log10_rate_constant_per_second": {"r²SCAN+rVV10": [3.0, 5.7, 7.6], "rev-vdW-DF2": [6.4, 8.5, 9.9], "optB88-vdW": [3.5, 6.2, 8.0], "HSE06-D3(BJ)": [2.5, 5.4, 7.3], "ωB97M-V": [1.6, 4.6, 6.7], "spread": [4.8, 3.9, 3.2]}}}, "fastest_reaction_by_r²SCAN+rVV10_at_250_C": {"equation": "O–H* + HfCl₄ → O–HfCl₃* + HCl", "sort": "exchange of its Cl with the face's O–H", "lengths_at_its_top_Å": {"O–H, parting": 1.39, "H–Cl, forming": 1.43, "Hf–O, forming": 2.1}, "reaction_energy_with_the_by_product_in_the_gas_eV": {"r²SCAN+rVV10": -0.56, "rev-vdW-DF2": -0.43, "optB88-vdW": -0.59, "HSE06-D3(BJ)": -0.66, "ωB97M-V": -0.67, "spread": "0.24 eV (43%)"}, "desorption_barrier_of_the_by_product_eV": {"r²SCAN+rVV10": 0.5, "rev-vdW-DF2": 0.4, "optB88-vdW": 0.49, "HSE06-D3(BJ)": 0.43, "ωB97M-V": 0.49, "spread": "0.10 eV (20%)"}, "vibrations": "calculated", "log10_prefactor_per_second_at_250_C": 12.5}}}, "inhibitor_on_the_clean_surfaces": {"Pt(111)": {"cell": "1.07 nm², 64 atoms before the gas, 3×3 k-points and 570 eV", "doubts": ["Some of these results are doubtful; see the notes after them."], "whole_molecule": {"held_by": "1 bond between its S and the face's Pt", "shortest_distances_Å": {"its S to the face's Pt": 2.27}, "bader_charge_of_the_bound_molecule_e": 0.32, "binding_energy_eV": {"r²SCAN+rVV10": -1.99, "rev-vdW-DF2": -1.67, "optB88-vdW": -1.73, "spread": "0.32 eV (16%)"}, "vibrations": "calculated", "desorption": {"log10_prefactor_per_second_at_250_C": 18.0, "log10_rate_constant_per_second": {"r²SCAN+rVV10": [-4.9, -0.5, 2.4], "rev-vdW-DF2": [-1.2, 2.5, 5.0], "optB88-vdW": [-1.9, 2.0, 4.5], "spread": [3.7, 3.0, 2.6]}}}, "fastest_reaction_by_r²SCAN+rVV10_at_250_C": {"equation": "BuSH → SBu* + H*, by S–H scission", "sort": "scission of its S–H bond", "lengths_at_its_top_Å": {"S–H, parting": 1.91}, "bader_charge_of_the_gas's_atoms_at_its_end_e": 0.11, "vibrations": "calculated", "log10_prefactor_per_second_at_250_C": 12.7}, "other_reactions": [{"equation": "BuSH → C₄H₉S* + H*, by C–H scission", "doubts": ["Some of these results are doubtful; see the notes after them."], "notes_on_the_results": {"doubts": ["Its reaction energy is that of a lower form of the product, to which no way was calculated."]}}], "notes_on_the_results": {"doubts": ["The program warned of the electronic state or energy of the bound molecule (unconfirmed nonmagnetic state)."]}}, "SiO₂": {"cell": "1.45 nm², 101 atoms before the gas, 1×1 k-points and 540 eV", "whole_molecule": {"held_by": "2 hydrogen bonds between its S and the face's H", "shortest_distances_Å": {"its S to the face's H": 2.17}, "bader_charge_of_the_bound_molecule_e": 0.09, "binding_energy_eV": {"r²SCAN+rVV10": -0.94, "rev-vdW-DF2": -0.9, "optB88-vdW": -1.14, "HSE06-D3(BJ)": -1.03, "ωB97M-V": -0.94, "spread": "0.24 eV (26%)"}, "vibrations": "calculated", "desorption": {"log10_prefactor_per_second_at_250_C": 17.4, "log10_rate_constant_per_second": {"r²SCAN+rVV10": [7.6, 9.5, 10.8], "rev-vdW-DF2": [8.1, 9.9, 11.1], "optB88-vdW": [5.2, 7.5, 9.1], "HSE06-D3(BJ)": [6.5, 8.6, 10.0], "ωB97M-V": [7.6, 9.5, 10.8], "spread": [2.9, 2.4, 2.0]}}}, "fastest_reaction_by_r²SCAN+rVV10_at_250_C": {"equation": "OH* + BuSH → SBu* + H₂O", "sort": "condensation of its S–H with the face's O–H group", "lengths_at_its_top_Å": {"S–H, parting": 1.68, "Si–O, parting": 1.74, "H–O, forming": 1.16, "Si–S, forming": 2.47}, "desorption_barrier_of_the_by_product_eV": {"r²SCAN+rVV10": 0.2, "rev-vdW-DF2": 0.06, "optB88-vdW": 0.13, "HSE06-D3(BJ)": 0.06, "ωB97M-V": 0.17, "spread": "0.14 eV (70%)"}, "vibrations": "calculated", "log10_prefactor_per_second_at_250_C": 11.9}, "other_reactions": [{"equation": "BuSH → SBu* + H*, by S–H scission, opening one of the face's Si–O bonds", "notes_on_the_results": {"doubts": ["At 250 °C its product mostly falls back.", "A path with a saddle 0.12 eV lower was passed over, for its poorer product or its other stages."]}}]}}, "inhibitor_layers": {"Pt(111)": {"form": "a layer of C₄H₉S from BuSH, held by S–Pt bonds (BuSH → C₄H₉S* + ½ H₂)", "molecules_in_the_cell": 9, "molecules_per_nm2": 5.4, "height_Å": 7.5, "bonds_to_the_face": {"S–Pt": {"for_each_molecule": 2.3, "mean_Å": 2.38}}, "share_of_the_face_hidden_from_above": 0.99, "widest_opening_from_above_Å": 0.5, "widest_opening_with_one_missing_Å": 1.5, "energy_of_adding_the_first_eV": {"r²SCAN+rVV10": -2.19, "rev-vdW-DF2": -1.86, "optB88-vdW": -1.87, "spread": "0.33 eV (15%)"}, "loss_by_heat": {"equation": "C₄H₉S* → C₄H₉* + S*", "doubts": ["Some of these results are doubtful; see the notes after them."], "reaction_energy_eV": {"r²SCAN+rVV10": 0.04, "rev-vdW-DF2": 0.11, "optB88-vdW": 0.09, "spread": "0.07 eV"}, "vibrations": "calculated and estimated", "log10_rate_of_crossing_its_top_per_molecule_per_second": {"r²SCAN+rVV10": [4.4, 6.0, 7.1], "rev-vdW-DF2": [4.7, 6.3, 7.4], "optB88-vdW": [4.1, 5.8, 7.0], "spread": [0.6, 0.5, 0.4]}, "notes_on_the_results": {"doubts": ["By r²SCAN+rVV10 at 250 °C its product mostly falls back, so its rate of crossing is an upper limit on its decomposing by this path.", "In C₄H₉S* → C₄H₉* + S* nothing was followed to the gas. Its products lie where the path ended, which may be far above their lowest places. So the molecule may decompose nearly as fast as it crosses that top.", "The layer is crowded, in that its weakest molecule gains 1.0 eV less than a lone one in r²SCAN+rVV10. Any one molecule's loss can relieve that, so a fast loss may only thin the layer."]}}, "loss_by_H₂O": {"equation": "C₄H₉S* + H₂O → BuSH + OH*", "doubts": ["Some of these results are doubtful; see the notes after them."], "reaction_energy_with_the_by_product_in_the_gas_eV": {"r²SCAN+rVV10": 2.02, "rev-vdW-DF2": 1.93, "optB88-vdW": 1.98, "spread": "0.09 eV (4%)"}, "vibrations": "calculated", "log10_rate_per_molecule_per_second": {"r²SCAN+rVV10": [-17.1, -13.5, -11.0], "rev-vdW-DF2": [-17.7, -14.0, -11.4], "optB88-vdW": [-16.6, -13.1, -10.7], "spread": [1.1, 0.9, 0.7]}, "notes_on_the_results": {"doubts": ["The layer is crowded, in that its weakest molecule gains 1.0 eV less than a lone one in r²SCAN+rVV10. Any one molecule's loss can relieve that, so a fast loss may only thin the layer."]}}}, "SiO₂": {"form": "a layer of C₄H₉S from BuSH, held by S–Si bonds, in place of some of the face's OH (BuSH + OH* → C₄H₉S* + H₂O)", "molecules_in_the_cell": 5, "molecules_per_nm2": 3.4, "height_Å": 3.5, "bonds_to_the_face": {"S–Si": {"for_each_molecule": 1.0, "mean_Å": 2.11}}, "share_of_the_face_hidden_from_above": 0.94, "widest_opening_from_above_Å": 1.6, "widest_opening_with_one_missing_Å": 2.4, "face's_protons_left_in_the_cell": {"O–H": 1}, "energy_of_adding_the_first_eV": {"r²SCAN+rVV10": 0.24, "rev-vdW-DF2": 0.19, "optB88-vdW": 0.06, "HSE06-D3(BJ)": 0.06, "ωB97M-V": 0.2, "spread": "0.18 eV (75%)"}, "notes_on_the_results": {"doubts": ["By r²SCAN+rVV10 this form wouldn't be taken up in 100 s at 100 Pa and then stay for a second, between 100 and 300 °C, so the layer may not form.", "At 200 °C, with the inhibitor at 100 Pa and what it gives off at 0.1 Pa, this layer's free energy is about 1.7 eV a cell above that of the clean face, by r²SCAN+rVV10 and a lone molecule's thermal terms. So it would fill only with more of the inhibitor, or less of that gas."]}}}, "precursor_on_a_full_layer": {"Pt(111)": {"note": "These take the layer as given, though r²SCAN+rVV10 doesn't show it to stay at 150 or 250 or 350 °C.", "cell": "1.67 nm², with 226 atoms in the slab and its layer, 2×2 k-points and a cutoff of 570 eV", "not_searched": ["The products of scission of its Hf–Cl bond didn't keep their bonds as DFT relaxed them."], "whole_molecule": {"held_by": "no bond or hydrogen bond, going by distances", "shortest_distances_Å": {"its Hf to an inhibitor's H": 2.86}, "height_of_its_Hf_above_the_undisturbed_layer's_highest_heavy_atom_Å": 2.6, "bader_charge_of_the_bound_molecule_e": 0.0, "binding_energy_eV": {"r²SCAN+rVV10": -0.39, "rev-vdW-DF2": -0.32, "optB88-vdW": -0.5, "spread": "0.18 eV (46%)"}, "vibrations": "estimated", "desorption": {"log10_rate_constant_per_second": {"r²SCAN+rVV10": ["at once", "at once", "at once"], "rev-vdW-DF2": ["at once", "at once", "at once"], "optB88-vdW": [11.8, 12.7, "at once"]}}}}, "SiO₂": "It wasn't calculated, since this layer isn't shown to stay at any of these temperatures, by any of the methods."}, "precursor_on_a_layer_with_one_molecule_missing": {"Pt(111)": {"note": "These take the layer as given, though r²SCAN+rVV10 doesn't show it to stay at 150 or 250 or 350 °C.", "cell": "1.67 nm², with 212 atoms in the slab and its layer, 2×2 k-points and a cutoff of 570 eV", "whole_molecule": {"held_by": "no bond or hydrogen bond, going by distances", "shortest_distances_Å": {"its Hf to an inhibitor's H": 2.87}, "height_of_its_Hf_above_the_undisturbed_layer's_highest_heavy_atom_Å": 2.2, "bader_charge_of_the_bound_molecule_e": 0.01, "binding_energy_eV": {"r²SCAN+rVV10": -0.46, "rev-vdW-DF2": -0.35, "optB88-vdW": -0.55, "spread": "0.20 eV (43%)"}, "vibrations": "estimated", "desorption": {"log10_rate_constant_per_second": {"r²SCAN+rVV10": [12.4, "at once", "at once"], "rev-vdW-DF2": ["at once", "at once", "at once"], "optB88-vdW": [11.3, 12.3, 13.0]}}}, "other_reactions": [{"equation": "[C₄H₉S]* + HfCl₄ → Cl* + [C₄H₉S]HfCl₃, where the inhibitor's group is in square brackets", "r²SCAN+rVV10": {"reaction_energy_with_the_by_product_in_the_gas_eV": 1.2}, "notes_on_the_results": {"doubts": ["It rises to its products, with no saddle.", "In the learned potential its products didn't keep the equation's bonds while they lay together on the surface, so only their energy apart is given."]}}]}, "SiO₂": "It wasn't calculated, since this layer isn't shown to stay at any of these temperatures, by any of the methods."}, "comparison": {"about": "These are calculated steps on ideal slabs, and no forecast of whether or where a film grows, even where the methods agree. A rule that we built on such steps called 22 of 50 published cases of selective deposition rightly (44%), where always saying “no selectivity” gets 25. What follows comes from the same states as the rates above. The precursor's uptake is how often an empty site gains it for at least a second. Where the bound molecule stays that long, every collision is assumed to count, less any that a calculated saddle before that state turns back. Otherwise it's the collisions times the chance of its likeliest reaction that leaves its central atom there. It has a range where a product can fall back or carry that atom off, or where the whole molecule, if it ignored its neighbours, would fill most sites but leaves within a second, as the further step that uses that state up takes a second or no time. Where r²SCAN+rVV10 has a by-product leave within that second, its calculated exit is the further step, and gives no range. By our own criterion the inhibitor stays where a lone molecule takes the layer's form within 100 s at 100 Pa, and then can't return to the gas within a second. A form that loses an H to a metal, or an acidic one to a bare metallic nitride's N or a metal's adsorbed O (whose hop to the metal is assumed), stays instead unless it's over 0.2 eV uphill in free energy, with that H adsorbed or gone as H₂ at 0.1 Pa, and always where we lack the H's energy. The layer is then taken to be complete, unless heat removes one of its molecules, or takes one over the top of a scission on a metal (other than a β hydrogen's), within a second, which may only thin it, and the precursor then has no rate. Nor has it where a form that wouldn't last crosses such a top, or loses one of two fragments other than H, sooner than it returns to the gas. Otherwise, where no form stays the surface is taken to be clean, though a few molecules may still break there, and where only another form does, whose layer wasn't calculated, the precursor has no rate. A layer is full by our own cut-off on what a further molecule gains, and a missing molecule's site is as it was before the inhibitor came. Further bonds, cross-links and reactions of a molecule's leftover ligands are left out, and only a few sorts of loss were searched. A form that has given off a by-product is assumed not to return, though on a hydroxylated oxide it might, by taking a neighbouring OH's proton.", "the_inhibitor's_fate": {"Pt(111)": {"r²SCAN+rVV10": ["thins or decomposes", "thins or decomposes", "thins or decomposes"], "rev-vdW-DF2": ["thins or decomposes", "thins or decomposes", "thins or decomposes"], "optB88-vdW": ["thins or decomposes", "thins or decomposes", "thins or decomposes"]}, "SiO₂": {"r²SCAN+rVV10": ["reacts too slowly to stay", "reacts too slowly to stay", "reacts too slowly to stay"], "rev-vdW-DF2": ["reacts too slowly to stay", "reacts too slowly to stay", "reacts too slowly to stay"], "optB88-vdW": ["reacts too slowly to stay", "reacts too slowly to stay", "reacts too slowly to stay"], "HSE06-D3(BJ)": ["reacts too slowly to stay", "reacts too slowly to stay", "reacts too slowly to stay"], "ωB97M-V": ["reacts too slowly to stay", "reacts too slowly to stay", "reacts too slowly to stay"]}}, "log10_of_the_precursor's_uptake_on_Pt(111)_over_that_on_SiO₂": {"without the inhibitor": {"r²SCAN+rVV10": [0.0, 0.0, -0.9], "rev-vdW-DF2": [-0.3, "-2.8 to 0.4", "-4.3 to 1.0"], "optB88-vdW": [-0.3, "-3.1 to 0.0", "-5.1 to 0.1"], "spread": [0.3, 3.1, 4.2]}}, "at_250_C": {"the inhibitor": "By r²SCAN+rVV10, on Pt(111) the inhibitor thins or decomposes, and on SiO₂ it reacts too slowly to stay. On Pt(111) heat breaks up a better-held molecule of the layer in very roughly 10^-6 s (C₄H₉S* → C₄H₉* + S*, +0.0 eV), though its fragments may rejoin. What that leaves can differ from the calculated gap.", "without the inhibitor": "By r²SCAN+rVV10, on Pt(111) the precursor binds by 2.0 eV and stays, and is assumed to be taken up at every collision, which is an upper limit, as any barrier on its way in is left out. On SiO₂ the precursor is taken up by reacting (O–H* + HfCl₄ → O–HfCl₃* + HCl), at about 10^4 s⁻¹. Its calculated uptake is within tenfold on the two by r²SCAN+rVV10, but left undecided between the two by rev-vdW-DF2 and optB88-vdW. It's over 1 s⁻¹ on both by all 3 methods."}}, "run_times": {"about": "Measured hours of all the calculations that this pair draws on, most of which other records share. A card is a GPU.", "programs": ["dft", "dft", "PET-MAD-S 1.6.0", "dft-python", "simple-dftd3 1.7"], "r²SCAN+rVV10": {"core_hours": 2136.61}, "rev-vdW-DF2": {"core_hours": 377.56}, "optB88-vdW": {"core_hours": 359.18}, "HSE06-D3(BJ)": {"core_hours": 0.25, "card_hours": 0.11}, "ωB97M-V": {"core_hours": 0.73, "card_hours": 0.2}, "searches, and other runs": {"core_hours": 923.92, "card_hours": 0.23}}}